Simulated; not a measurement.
{"formula": "La4O4Te3", "space_group": "Amm2", "property": "lattice thermal conductivity", "of": {"temperature_K": 300}, "method": {"name": "harmonic phonons by finite displacements in r²SCAN", "program": "Our DFT code for the forces and phonopy 4.13 for the interpolation, with our own scripts for the force constants and sums", "known_error": "In our tests of r²SCAN, 11 of 136 crystals with a measured structure had an imaginary mode, and in 7 crystals whose lowest mode was at 20i to 73i cm⁻¹, VASP's lay within 9 cm⁻¹ of it."}, "notes": ["Wavevectors q are in the reciprocal axes of the conventional cell.", "The values leave out spin–orbit coupling.", "The remaining notes are on the crystal's structure and ground state.", "The gap in r²SCAN is typically 20 to 30% too narrow, by our tests."], "structure": {"cell": {"a": 8.969, "b": 4.198, "c": 13.745}, "sites": [["La", "2a", 0, 0, 0], ["La", "2b", 0.5, 0, 0.0188], ["La", "4c", 0.2382, 0, 0.6682], ["O", "2a", 0, 0, 0.5766], ["O", "2b", 0.5, 0, 0.607], ["O", "4c", 0.2442, 0, 0.083], ["Te", "2a", 0, 0, 0.2975], ["Te", "4c", 0.3407, 0, 0.3543]], "relaxed_in": "r²SCAN", "starting_structure": "a calculated one from the Alexandria database"}, "values": {"conductivity_W_per_m_K": null}, "ground_state": {"method": "r²SCAN", "program": "our DFT code", "energy_above_hull_meV_per_atom": 53, "magnetic_order": "none"}, "notes_on_the_results": {"notes": ["No conductivity was calculated, since the Boltzmann equation needs every phonon to be real.", "There are imaginary modes at 1 of the 7 wavevectors that were calculated. The lowest calculated mode is 11i cm⁻¹ at q = (0, 0, 2/5). It has 51% of its kinetic energy on La and 43% on Te, and moves the atoms mostly along a. So the crystal would probably distort at 0 K, unless zero-point motion prevents it. Heat can make such a structure stable, which harmonic phonons can't show."]}, "run_times": {"this_property": ["Our DFT code, r²SCAN single point, 24 runs (11 atoms): from 26 s to 46 s (both of those: 96 k-points) on 4 vCPUs (AMD EPYC), summing to 14 min.", "Our DFT code, r²SCAN single point, 82 runs: from 15 s (22 atoms, 48 k-points) to 3.5 min (55 atoms, 60 k-points) on 16 vCPUs, summing to 57 min.", "Our DFT code, r²SCAN DFPT permittivity and Born charges with their ground state (11 atoms, 96 k-points, 768-point k-mesh for the density and further k-points of its own for the field's response): 4.1 min on 16 vCPUs (AMD EPYC).", "phonopy, phonon spectrum and thermal properties from given force constants (11 atoms): 3 s on 4 vCPUs (AMD EPYC).", "phonopy, phonon density of states from given force constants (11 atoms): 2 s on 4 vCPUs (AMD EPYC).", "Together these used 17 vCPU-hours."]}}